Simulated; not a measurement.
{"formula": "MgSiN2", "space_group": "Pna2_1", "property": "point defect", "of": {"defect": "N vacancy", "site": ["N", "4a", 0.1094, 0.1557, 0.423]}, "method": {"name": "r²SCAN supercell at one k-point, searched from several starting structures in PBEsol, corrected for its size, and set against HSE06's band edges", "program": "VASP 6.6.1, with our DFT code for the band edges and the permittivity, and pydefect 0.10.1 for the correction", "known_error": "Seven anion vacancies' levels were 0.6 eV from measured ones on average; formation energies were 0.5 eV off for Schottky and Frenkel pairs, nearly all in halides, and a like calculation of neutral oxygen vacancies was 0.8 eV off."}, "notes": ["The remaining notes are on the crystal's structure and ground state.", "The gap in r²SCAN is typically 20 to 30% too narrow, by our tests."], "caution": "Some of these results are doubtful; see the notes after them.", "structure": {"cell": {"a": 5.271, "b": 6.454, "c": 4.985}, "sites": [["Mg", "4a", 0.0846, 0.1228, 0], ["Si", "4a", 0.0701, 0.6255, 0.0124], ["N", "4a", 0.0484, 0.5953, 0.3594], ["N", "4a", 0.1094, 0.1557, 0.423]], "relaxed_in": "r²SCAN", "starting_structure": "a calculated one from the Materials Project"}, "values": {"host_band_gap_eV": 5.53, "stable_charges": [3, 2, 1, 0, -1, -2], "transition_levels": [{"charges": "+3/+2", "above_valence_band_eV": 0.6, "below_conduction_band_eV": 4.93}, {"charges": "+2/+1", "above_valence_band_eV": 0.92, "below_conduction_band_eV": 4.61}, {"charges": "+1/0", "above_valence_band_eV": 3.67, "below_conduction_band_eV": 1.86}, {"charges": "0/-1", "above_valence_band_eV": 4.34, "below_conduction_band_eV": 1.19}, {"charges": "-1/-2", "above_valence_band_eV": 5.52, "below_conduction_band_eV": 0.01}], "formation_energy_with_fermi_level_at_valence_band_top_eV": {"+3": -1.95, "+2": -1.35, "+1": -0.43, "0": 3.24, "-1": 7.58, "-2": 13.1, "-3": 18.98}, "formation_energy_with_fermi_level_in_mid_gap_eV": 2.34, "growth_for_these_energies": {"favours_the_defect": "most", "chemical_potentials_from_elements_at_0_K_eV": {"N": -2.58}, "in_equilibrium_with": ["elemental Si", "solid Mg₂Si from the Materials Project"]}, "opposite_growth": {"chemical_potentials_from_elements_at_0_K_eV": {"N": -1.03}, "in_equilibrium_with": ["N₂ gas at 1000 K and 1 bar"], "adds_to_formation_energy_eV": 1.56}, "unpaired_electrons": {"+3": 0, "+2": 1, "+1": 0, "0": 1, "-1": 0, "-2": 1}, "capture_of_a_carrier": {"charge_before": 0, "captures": "hole", "zero_phonon_line_eV": 3.67, "relaxation_energy_eV": 0.89, "mean_phonon_energy_meV": 71, "huang_rhys_factor": 12.6, "classical_barrier_to_nonradiative_capture_eV": 2.16, "emission_peak_if_radiative_eV": 2.78, "emission_width_at_300_K_eV": 0.63}}, "ground_state": {"method": "r²SCAN", "program": "our DFT code", "energy_above_hull_meV_per_atom": 0, "magnetic_order": "none"}, "notes_on_the_results": {"notes": ["Charges from +3 to −3 were calculated, in a supercell of 64 atoms whose images lie 9.7 Å apart. There, at one mean-value k-point, away from Γ, VASP relaxed 17 defect structures with PBEsol, and then, with r²SCAN, the best at each charge that the defect held. A relaxation stops, often at its first step in the second functional, once it is predicted to gain under 4 meV more in the first or 8 meV in the second, and that gain is counted. One that runs out of steps may have up to 50 meV left. The size correction (after Kumagai and Oba) uses a static permittivity of 7.5 to 9.3 by axis. Of two sites it is on the one that is lowest at a charge of +3, by 0.09 eV in PBEsol. Its other charges were started only there, and on another site its levels may differ.", "Aligned by the mean electrostatic potential, HSE06's valence-band top lies 0.67 eV below r²SCAN's, and its conduction-band bottom 0.09 eV above r²SCAN's, whose gap is 4.78 eV with the supercell's settings. Unless it is said below, a deep level stays put while those edges move, so its depth changes by that edge's shift.", "At a charge of +3, its 2 nearest Si (at first 1.76 Å away) move about 0.45 Å outwards, and its 2 nearest Mg (at first 2.11 Å away) move about 0.35 Å outwards. At a charge of +2, with one unpaired electron and 75% of the atoms' spin on six N and two Si, its 2 nearest Si (at first 1.76 Å away) move about 0.25 Å outwards, and its 2 nearest Mg (at first 2.11 Å away) move by 0.1 to 0.3 Å outwards. At a charge of +1, its 2 nearest Si (at first 1.76 Å away) move about 0.05 Å outwards, and its 2 nearest Mg (at first 2.11 Å away) move about 0.1 Å outwards. At a charge of 0, with one unpaired electron and 66% of the atoms' spin on two Si and one N, its 2 nearest Si (at first 1.76 Å away) move about 0.05 Å outwards, and its 2 nearest Mg (at first 2.11 Å away) move about 0.05 Å inwards. At a charge of −1, its 2 nearest Si (at first 1.76 Å away) move about 0.05 Å outwards, and its 2 nearest Mg (at first 2.11 Å away) move about 0.2 Å inwards.", "At a charge of −3 it or the atoms near it can rearrange, but the best such structure that was found misses being stable by 0.34 eV where it comes nearest: its 2 nearest Si (at first 1.76 Å away) move by 0.1 to 0.7 Å inwards, and its 2 nearest Mg (at first 2.11 Å away) move about 0.05 Å inwards.", "At a charge of 0 the defect can capture a hole from the valence-band top, which frees 3.67 eV. The atoms then move, by 2.1 amu^½ Å in mass-weighted distance, and give 0.89 eV to phonons, so the emission peaks at 2.78 eV. Of that relaxation, 0.28 eV is the correction for the cell's size, mostly for the ions' polarisation beyond it. The motion and its forces are only those within the cell. By the forces that set off that motion, the phonons' mean energy is 71 meV, and so the Huang–Rhys factor is 13. That makes the band 0.59 eV wide at half its height in the cold, and 0.63 eV at 300 K. The two states' parabolas cross 2.2 eV up, which is the classical barrier to capture without light. Any error in HSE06's gap passes into these energies. Stiff modes rule the phonons' mean energy, so the Huang–Rhys factor is a lower bound. In our tests in GaN, this method's emission peaks were 0.15 to 0.9 eV too low.", "That near the conduction-band bottom, and at so high a charge, (−1/−2) may not lie in the gap at all, given the error of the correction for the cell's size.", "N₂ is taken as no richer than at 1000 K and 1 bar, and all else is at 0 K. With the Fermi level less than 0.67 eV above the valence-band top its energy is below zero, so it would form until it had pushed the Fermi level back.", "The size correction reaches 2.6 eV, so the energy at a charge of +3 and −3 is less sure. The level (+3/+2) lies inside r²SCAN's own valence band, and would leave the gap if it moved with that edge to HSE06's. The level (−1/−2) lies inside r²SCAN's own conduction band, and would leave the gap if it moved with that edge to HSE06's. Its structure at a charge of −2 isn't described here, and may differ by bonds that are broken or made. HSE06 often makes so wide a gap too narrow, by a few tenths of an eV or, in the widest, by over 2 eV, so levels may lie further from one edge or both than is given, and one just inside the true gap may be missed. The edges' error also passes into the formation energies of charged states, and of those with a shallow or localised carrier.", "The remaining notes are on the crystal's structure and ground state.", "Learned potentials relaxed some other structures of this formula and put them higher, and DFT didn't calculate them, so one may still be lower."]}, "run_times": {"this_property": ["Our DFT code, r²SCAN single point (16 atoms, 72 k-points): 8 s on 4 vCPUs (Intel Xeon).", "Our DFT code, HSE06 single point with band energies (16 atoms, 36 k-points, bands at 1 k-point): 19 s on 16 vCPUs (AMD EPYC).", "Our DFT code, r²SCAN single point with band energies (16 atoms, 108 k-points, bands at 4 k-points): 9 s on 4 vCPUs (AMD EPYC).", "Our DFT code, r²SCAN DFPT Γ-point phonons, permittivity and Born charges with their ground state (16 atoms, 72 k-points, 288-point k-mesh for the field's response in a reduced basis): 4.5 min on 16 vCPUs (AMD EPYC).", "pydefect, finite-size charge corrections, 22 runs: 2 to 3 s each on 4 vCPUs (AMD EPYC), summing to 50 s.", "Its runs, timed or not, include those on the perfect crystal, and any on an element, but not those behind its hull of competing phases."]}}